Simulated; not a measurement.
{"formula": "C6H7ClCoN2O3", "space_group": "P2_1/c", "property": "Bader charges", "method": {"name": "r²SCAN+rVV10, with Bader's analysis of the density", "program": "our DFT code", "known_error": "In our tests on over 100 crystals, our DFT code's and VASP's mean charges of an element differed by 0.01 e in the median, and by about 0.3 e at most, in perchlorates, where our DFT code's match a calculation with all the electrons."}, "notes": ["Sites are numbered by element in the order of the structure's list, and are given only where an element's atoms differ by 0.05 e or more.", "A Bader charge is not an oxidation state: in a salt it's usually smaller, and in an alloy it also counts how the atoms share the space.", "Our own script averages the atoms' charges, and gives any maximum of the density on a bond between two like atoms of a non-metal or metalloid to those atoms.", "The remaining notes are on the crystal's structure and ground state.", "Without a U, the gap in r²SCAN+rVV10 of a compound with moments on an open d shell can be several times too narrow.", "r²SCAN+rVV10 can choose the wrong magnetic order, or give one to a crystal that really has none."], "structure": {"cell": {"a": 7.282, "b": 9.943, "c": 12.873, "beta": 120.11}, "sites": [["Co", "4e", 0.1529, 0.2015, 0.2673], ["C", "4e", 0.1574, 0.5943, 0.7942], ["C", "4e", 0.1652, 0.6184, 0.1418], ["C", "4e", 0.2457, 0.6058, 0.4749], ["C", "4e", 0.2678, 0.6977, 0.8902], ["C", "4e", 0.4412, 0.6334, 0.5757], ["C", "4e", 0.468, 0.6747, 0.9877], ["O", "4e", 0.0529, 0.1353, 0.392], ["O", "4e", 0.0376, 0.115, 0.7775], ["O", "4e", 0.2628, 0.0055, 0.2949], ["N", "4e", 0.1567, 0.6919, 0.3827], ["N", "4e", 0.4467, 0.2434, 0.9177], ["H", "4e", 0.123, 0.1849, 0.4689], ["H", "4e", 0.1761, 0.5813, 0.0651], ["H", "4e", 0.1594, 0.5147, 0.4688], ["H", "4e", 0.2319, 0.5432, 0.2125], ["H", "4e", 0.2544, 0.7121, 0.1749], ["H", "4e", 0.4417, 0.0878, 0.5102], ["H", "4e", 0.4939, 0.0673, 0.847], ["Cl", "4e", 0.286, 0.2359, 0.1363]], "relaxed_in": "r²SCAN+rVV10", "starting_structure": "a measured one from the Crystallography Open Database"}, "values": {"mean_charges_e": {"Co": 1.4, "C": 0.74, "O": -1.22, "N": -1.3, "H": 0.16, "Cl": -0.69}, "charges_of_unlike_sites_e": {"C1": 1.76, "C2": 0.46, "C3": 0.56, "C4": 0.54, "C5": 0.54, "C6": 0.59, "O1": -1.18, "O2": -1.24, "O3": -1.25, "H1": 0.61, "H2": 0.03, "H3": 0.14, "H4": 0.06, "H5": 0.03, "H6": 0.13, "H7": 0.12}, "mean_basin_volumes_Å3": {"Co": 9.4, "C": 8.3, "O": 14.9, "N": 12.5, "H": 5.5, "Cl": 32.7}}, "ground_state": {"method": "r²SCAN+rVV10", "program": "our DFT code", "energy_above_hull_meV_per_atom": 227, "magnetic_order": "antiferromagnetic"}, "notes_on_the_results": {"notes": ["The remaining notes are on the crystal's structure and ground state.", "Its volume ends 7% smaller than in the measured structure from which it began. The calculation leaves out thermal and zero-point expansion."]}, "run_times": {"this_property": ["Our DFT code, r²SCAN+rVV10 single point with Bader charges (160 atoms, 30 k-points, spin-polarised): 8.4 min on 16 vCPUs (AMD EPYC)."]}}